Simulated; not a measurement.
{"reaction": "[Mn(H₂O)₆]³⁺ + H₂PO₄⁻ ⇌ [Mn(H₂PO₄)(H₂O)₅]²⁺ + H₂O", "what": "Binding of H₂PO₄⁻, to give Mn(III) with 1 × phosphate, at a net charge of +2", "ligand": {"name": "phosphate", "as_a_neutral_molecule": "H₃PO₄", "SMILES_without_its_movable_protons,_and_with_its_donors_numbered": "[O-:1]P([O-:2])([O-:3])=[O:4]"}, "about": "An equilibrium in water at 25 °C and infinite dilution, of the sort that decides what wet etches, cleans and polishes dissolve and keep in solution. A complex here has one central atom, and is given in its lowest form found, with whatever number of bound waters that has. Ions and ligands are crossed to fill series, so many of these species would really precipitate, polymerise or react further, or form too slowly to be seen, and none of that is considered.", "series": ["Binding of H₂PO₄⁻, to give M(III) with 1 × phosphate, at a net charge of +2", "Binding of L, with a charge of −1, to give Mn(III) with 1 × L, at a net charge of +2", "Binding of H₂PO₄⁻, to give Mn(III) with n × phosphate, at a net charge of +3 − n"], "method": {"solvent": "There are two models of the water, both inside a continuum. The fuller one gives each solute 12 explicit outer waters, beyond any that are bound to its centre. The other has no outer waters. The continuum has no hydrogen bonds, and hydrates small or highly charged ions too weakly, so without outer waters a reaction that neutralises charge is often too favourable by many powers of ten.", "structures": "The learned potential OrbMol-v2, with a cheap continuum and corrections from DFT, searched the number of bound waters, the donors, the protons' places, the shape and the conformation. The lowest forms were then relaxed in B3LYP-D4 by PySCF, in C-PCM water with SMD's radii, with def2-SVP on H to F, def2-TZVP on heavier atoms (less the main groups' f functions), and diffuse functions on N, chalcogens and halogens. They were ranked by their free energy in ωB97M-V, the main method, less 8 kJ/mol for each bound water, which is our estimate of its gain from outer waters. The lowest was given outer waters, as were any close second and any likely form with one or two more bound waters, which may last only among outer ones. The lowest of those was then taken, by that method and the potential's vibrations, or by DFT's own where those were in doubt. It's used in every method. The model with no outer waters uses the form from which that cluster was begun, which needn't be its own lowest. Except under its clusters, a species is described below as it is with no outer waters.", "outer_waters": "The learned potential searched about 250 arrangements of the outer waters on that form, and B3LYP-D4 relaxed the whole of the likeliest cluster in which the solute keeps its protons and ligands. Its vibrations are from one-sided differences of DFT's forces, less the potential's estimate of their anharmonic error. A solute X has the chemical potential of X(H₂O)₁₂, less that of (H₂O)₁₂ at a twelfth of the liquid's concentration. One minimum so stands for the liquid's many arrangements. Bound waters may come off as it relaxes, which leaves more than 12 outer ones, and those further ones are subtracted at water's own chemical potential. The solute's conformation isn't searched again among the waters, so it may keep an inner hydrogen bond that they would really open. A free ligand, or an ion with only water's ligands, usually has the mean of two or three independent searches. Any CCSD(T) value with outer waters is ωB97M-V's, plus what CCSD(T) changes in the reaction without them, in which each proton is for this counted as H₃O⁺ less H₂O. There is none if a species has another form among the waters.", "free_energies": "All methods share the terms for nuclear motion: a rigid rotor with B3LYP-D4's unscaled harmonic vibrations, from differences of its forces, with Grimme's free-rotor entropy for modes under about 100 cm⁻¹. Small imaginary wavenumbers, which waters' nearly free turns often give, count as real. The terms include the spin's multiplicity and the symmetry number, which for a complex and its clusters is that of its donors on the nearest ideal polyhedron, halved if it's chiral and its ligand isn't. A linear complex has the whole molecule's, if that is larger. Other forms, conformers and orbital degeneracy aren't counted. Solutes are at 1 mol/L, and water is the pure liquid.", "stand_ins": "So it searched again, with a closed-shell element standing in for the centre, for the forms of [Mn(H₂PO₄)(H₂O)₅]²⁺. DFT relaxed both results with the real element, and the second was taken if it was clearly lower or a new form.", "energies": "Final energies are single points by PySCF, in the def2-TZVPD basis with density fitting, in SMD's continuum of water at 25 °C, with SMD18's radii for Br and I and at least 2 Å for each metal. Elements past Kr have def2's scalar-relativistic core potentials, and there is no other relativity, no spin–orbit coupling and no counterpoise correction. The second continuum is C-PCM, with 1.2 times the van der Waals radii (1.32 Å for H, and at least 2.4 Å for metals) and no surface tensions. The values in a vacuum are on the same structures. There most ions with two or more negative charges don't bind their last electrons, which only the basis holds in. Open shells are unrestricted. Several fillings of the centre's open shell were tried where its levels lie close.", "water": "With outer waters, a water molecule's chemical potential is the step from (H₂O)₁₂ to (H₂O)₁₃, by the means of about 16 searches of each. Without them, it's that of one molecule in the continuum, at 55.34 mol/L.", "properties": "Charges, spins and Wiberg's bond orders are of ωB97M-V's orbitals in SMD, in intrinsic atomic orbitals that are built on the free atoms' Hartree–Fock orbitals. The frontier levels are that calculation's too, where the lowest empty one is often a diffuse state, and the dipole is about the centre of mass.", "tests": "Of 464 species that were searched again with twice the starts, 13 came out over 14 kJ/mol lower with outer waters, which is 2.5 powers of ten in a constant, and 13 as much higher. The largest fall was 25 kJ/mol. Of 925 searches of outer waters on ions that had several, 1 ended over 25 kJ/mol above their middle one, or the lower of two. Such a stray is left out, but wouldn't be noticed in a complex with a ligand, which nearly always has only one. In 189 reactions with no outer waters, ωB97M-V/def2-QZVPPD was 2.9 kJ/mol from the main method on average (4.2% of their free energies' mean size). In 189 reactions with no outer waters, ωB97M-V by Psi4 was 0.9 kJ/mol from the main method on average (1.3% of their free energies' mean size).", "runs": "The runs below include those on rival forms, whose warnings needn't apply to the forms that are used."}, "results": [{"model": "with 12 outer waters", "equation": "[Mn(H₂O)₆]³⁺ + H₂PO₄⁻ ⇌ [Mn(H₂PO₄)(H₂O)₅]²⁺ + H₂O", "known_error": "Against 553 binding constants that were measured, or follow from measured constants, ωB97M-V's values with 12 outer waters were 2.5 powers of ten off on average (50% of their mean size), with a mean error of +1.8. The other methods' average misses were: PBE0-D3(BJ) 3.3, r²SCAN-D4 2.9, CCSD(T) 2.5 (on 131). Between like-charged cases that differ only in the ion or the ligand, the 2741 changes were off by 67% of their measured mean size, and 92% of the 1754 of a power of ten or more had the right sign. Within one oxidation state, the 2708 changes were off by 67% of their measured mean size, and 92% of the 1736 of a power of ten or more had the right sign. The check of ωB97M-V, whose marks were 2 powers of ten, 50% and 85%, was missed. For the 270 with a ligand that we class, like this one, as binding by one donor, the mean error was +0.3, with a standard deviation of 1.9. For the 51 with this case's charges, the mean error was +0.3, with a standard deviation of 2.1. For the 4 with this ion, the mean error was −0.1. For the 30 with this ligand, the mean error was −0.5, with a standard deviation of 2.0.", "scatter": "Independent searches of one solute's outer waters scatter by about 6 kJ/mol, which here is a standard deviation of about 1.3 in the value.", "log₁₀ K of binding": {"ωB97M-V": 2.3, "PBE0-D3(BJ)": 2.8, "r²SCAN-D4": 1.4}, "agreement": "The 3 methods agree in sign, and span 1.4, or 61% of ωB97M-V's value. They share the structures and the model of the water, whose errors aren't in that spread."}, {"model": "with no outer waters", "equation": "[Mn(H₂O)₆]³⁺ + H₂PO₄⁻ ⇌ [Mn(H₂PO₄)(H₂O)₅]²⁺ + H₂O", "known_error": "Against 553 binding constants that were measured, or follow from measured constants, ωB97M-V's values with no outer waters were 9.3 powers of ten off on average (185% of their mean size), with a mean error of +9.3. The other methods' average misses were: PBE0-D3(BJ) 10.0, r²SCAN-D4 10.1, LC-ωPBE-D3(BJ) 10.4, CCSD(T) 9.1 (on 188). Between like-charged cases that differ only in the ion or the ligand, the 2741 changes were off by 121% of their measured mean size, and 93% of the 1754 of a power of ten or more had the right sign. Within one oxidation state, the 2708 changes were off by 120% of their measured mean size, and 93% of the 1736 of a power of ten or more had the right sign. The check of ωB97M-V, whose marks were 2 powers of ten, 50% and 85%, was missed. For the 270 with a ligand that we class, like this one, as binding by one donor, the mean error was +6.9, with a standard deviation of 5.1. For the 51 with this case's charges, the mean error was +10.5, with a standard deviation of 5.4. For the 4 with this ion, the mean error was +18.1. For the 30 with this ligand, the mean error was +6.5, with a standard deviation of 3.8.", "log₁₀ K of binding": {"ωB97M-V": 15.4, "PBE0-D3(BJ)": 16.3, "r²SCAN-D4": 16.7, "LC-ωPBE-D3(BJ)": 15.7}, "agreement": "The 4 methods agree in sign, and span 1.3, or 8% of ωB97M-V's value. They share the structures and the model of the water, whose errors aren't in that spread.", "in_another_continuum": {"ωB97M-V in C-PCM": 24.4}}], "free_energy's_parts_kJ_per_mol": {"ωB97M-V energy in a vacuum": -1399.6, "ωB97M-V SMD solvation": 1296.4, "B3LYP-D4 nuclear motion, with spin and symmetry": 15.4, "total with no outer waters": -87.8, "ωB97M-V change to the model with outer waters": 74.5, "total with 12 outer waters": -13.3}, "species": [{"species": "[Mn(H₂O)₆]³⁺", "spin": "quintet", "spins_tried": ["quintet"], "ωB97M-V_⟨S²⟩": 6.028, "coordination_number": 6, "shape": "octahedral", "bonds_to_the_centre": [{"donor": "H₂O", "B3LYP-D4_lengths_Å": [1.959, 1.96, 1.96, 1.968, 2.158, 2.159], "ωB97M-V_bond_orders": [0.37, 0.37, 0.37, 0.36, 0.2, 0.19]}], "ωB97M-V_charges_e": {"Mn": 1.8, "H₂O, on average": 0.2}, "ωB97M-V_spin_on_the_centre": 3.86, "most_positive_proton": {"on": "O", "ωB97M-V_charge_e": 0.467, "B3LYP-D4_bond_length_Å": 0.977}, "ωB97M-V_levels_eV": {"highest filled": -11.719, "lowest empty": -2.936}, "ωB97M-V_dipole_D": 3.14, "ωB97M-V_SMD_solvation_energy_kJ_per_mol": -1987.3, "B3LYP-D4_zero_point_energy_kJ_per_mol": 394.2, "symmetry_number": 24, "searched": {"relaxations by the learned potential": 264, "constitutions ranked by DFT": 7, "forms that DFT began to relax": 6}, "its_clusters_with_outer_waters": [{"hydrogen_bonds_given_to_the_outer_waters": 12, "hydrogen_bonds_taken_from_them": 2, "ωB97M-V_charge_on_them_e": 1.04, "B3LYP-D4_bonds_to_the_centre_Å": {"H₂O": [1.926, 1.937, 1.943, 1.98, 2.192, 2.28]}, "ωB97M-V_chemical_potential_less_that_with_no_outer_waters_kJ_per_mol": -107.9}, {"hydrogen_bonds_given_to_the_outer_waters": 11, "hydrogen_bonds_taken_from_them": 2, "ωB97M-V_charge_on_them_e": 0.99, "B3LYP-D4_bonds_to_the_centre_Å": {"H₂O": [1.933, 1.938, 1.944, 1.977, 2.217, 2.255]}, "ωB97M-V_chemical_potential_less_that_with_no_outer_waters_kJ_per_mol": -108.4}, {"hydrogen_bonds_given_to_the_outer_waters": 12, "hydrogen_bonds_taken_from_them": 1, "ωB97M-V_charge_on_them_e": 1.03, "B3LYP-D4_bonds_to_the_centre_Å": {"H₂O": [1.927, 1.945, 1.957, 1.99, 2.166, 2.262]}, "ωB97M-V_chemical_potential_less_that_with_no_outer_waters_kJ_per_mol": -102.8}]}, {"species": "H₂PO₄⁻", "spin": "singlet", "the_ligands'_movable_protons_are_on": {"phosphoryl O": 2}, "most_positive_proton": {"on": "O", "ωB97M-V_charge_e": 0.425, "B3LYP-D4_bond_length_Å": 0.972}, "ωB97M-V_most_negative_donor's_charge_e": -1.15, "ωB97M-V_levels_eV": {"highest filled": -10.237, "lowest empty": 0.925}, "ωB97M-V_dipole_D": 7.3, "ωB97M-V_SMD_solvation_energy_kJ_per_mol": -314.3, "B3LYP-D4_zero_point_energy_kJ_per_mol": 95.9, "symmetry_number": 1, "searched": {"relaxations by the learned potential": 176, "constitutions ranked by DFT": 1, "forms that DFT began to relax": 2}, "its_clusters_with_outer_waters": [{"hydrogen_bonds_given_to_the_outer_waters": 2, "hydrogen_bonds_taken_from_them": 7, "ωB97M-V_charge_on_them_e": -0.21, "ωB97M-V_chemical_potential_less_that_with_no_outer_waters_kJ_per_mol": -25.5}, {"hydrogen_bonds_given_to_the_outer_waters": 2, "hydrogen_bonds_taken_from_them": 8, "ωB97M-V_charge_on_them_e": -0.24, "ωB97M-V_chemical_potential_less_that_with_no_outer_waters_kJ_per_mol": -30.9}, {"hydrogen_bonds_given_to_the_outer_waters": 2, "hydrogen_bonds_taken_from_them": 6, "ωB97M-V_charge_on_them_e": -0.21, "ωB97M-V_chemical_potential_less_that_with_no_outer_waters_kJ_per_mol": -27.9}]}, {"species": "[Mn(H₂PO₄)(H₂O)₅]²⁺", "spin": "quintet", "spins_tried": ["quintet"], "ωB97M-V_⟨S²⟩": 6.031, "coordination_number": 6, "shape": "octahedral", "opposite_each_other": ["H₂O and H₂O", "H₂O and H₂O", "H₂O and phosphoryl O of H₂PO₄"], "bonds_to_the_centre": [{"donor": "phosphoryl O of H₂PO₄", "B3LYP-D4_lengths_Å": [1.845], "ωB97M-V_bond_orders": [0.57]}, {"donor": "H₂O", "B3LYP-D4_lengths_Å": [1.975, 1.997, 2.017, 2.189, 2.2], "ωB97M-V_bond_orders": [0.33, 0.34, 0.3, 0.18, 0.18]}], "ωB97M-V_charges_e": {"Mn": 1.76, "H₂PO₄": -0.5, "H₂O, on average": 0.15}, "ωB97M-V_spin_on_the_centre": 3.85, "the_ligands'_movable_protons_are_on": {"phosphoryl O": 2}, "most_positive_proton": {"on": "O", "ωB97M-V_charge_e": 0.461, "B3LYP-D4_bond_length_Å": 0.975}, "ωB97M-V_levels_eV": {"highest filled": -11.339, "lowest empty": -2.315}, "ωB97M-V_dipole_D": 20.14, "ωB97M-V_SMD_solvation_energy_kJ_per_mol": -974.4, "B3LYP-D4_zero_point_energy_kJ_per_mol": 429.3, "symmetry_number": 4, "searched": {"relaxations by the learned potential": 440, "constitutions ranked by DFT": 33, "forms that DFT began to relax": 18}, "other_forms": [{"form": "[Mn(H₃PO₄)(OH)(H₂O)₄]²⁺", "spin": "quintet", "shape": "octahedral", "donors": {"phosphoryl O of H₃PO₄": 1, "H₂O": 4, "OH": 1}, "the_ligands'_movable_protons_are_on": {"phosphoryl O": 3}, "free_energy_above_it_with_no_outer_waters_kJ_per_mol": {"ωB97M-V": 2.6, "PBE0-D3(BJ)": 1.8, "r²SCAN-D4": 0.2, "LC-ωPBE-D3(BJ)": 2.0}}], "B3LYP-D4_harmonic_wavenumbers_cm⁻¹": "14 39 53 61 96 112 121 136 147 164 169 185 191 202 206 227 239 260 294 310 312 346 366 374 384 411 419 449 464 470 482 494 506 555 579 642 702 716 764 850 912 956 973 1002 1019 1197 1571 1572 1583 1584 1592 3131 3686 3689 3704 3720 3730 3742 3744 3763 3780 3793 3820", "B3LYP-D4_atoms_Å": "Mn 0.000 0.000 0.000; O -0.528 1.447 1.017; P -1.402 1.525 2.296; O -2.636 0.703 2.240; O -1.773 3.037 2.526; O -0.376 1.090 3.427; O 1.704 0.983 -0.444; O -0.859 0.805 -1.846; O -1.744 -0.914 0.337; O 0.929 -1.005 1.722; O 0.588 -1.560 -1.059; H -1.028 3.650 2.671; H -0.748 0.990 4.322; H 2.464 0.442 -0.728; H 2.030 1.591 0.244; H -1.506 0.245 -2.306; H -0.235 1.106 -2.527; H -1.684 -1.863 0.547; H -2.275 -0.470 1.062; H 1.891 -1.126 1.667; H 0.771 -0.530 2.560; H 0.708 -1.422 -2.017; H 1.362 -2.062 -0.740", "forms_compared_with_outer_waters": {"about": "Each is from its own search, and as DFT left it. Their free energies are by ωB97M-V and the learned potential's vibrations, and are unsure by about 10 kJ/mol. ", "forms": [{"form": "[Mn(H₂PO₄)(H₂O)₅]²⁺", "spin": "quintet", "shape": "octahedral", "donors": {"phosphoryl O of H₂PO₄": 1, "H₂O": 5}, "the_ligands'_movable_protons_are_on": {"phosphoryl O": 2}, "free_energy_kJ_per_mol": 0}, {"form": "[Mn(H₃PO₄)(OH)(H₂O)₄]²⁺", "spin": "quintet", "shape": "octahedral", "donors": {"phosphoryl O of H₃PO₄": 1, "H₂O": 4, "OH": 1}, "the_ligands'_movable_protons_are_on": {"phosphoryl O": 3}, "free_energy_kJ_per_mol": 14}]}, "its_clusters_with_outer_waters": [{"hydrogen_bonds_given_to_the_outer_waters": 10, "hydrogen_bonds_taken_from_them": 1, "ωB97M-V_charge_on_them_e": 0.83, "B3LYP-D4_bonds_to_the_centre_Å": {"phosphoryl O of H₂PO₄": [1.849], "H₂O": [1.96, 1.969, 2.023, 2.211, 2.253]}, "ωB97M-V_chemical_potential_less_that_with_no_outer_waters_kJ_per_mol": -69.0}], "the_first_cluster's_B3LYP-D4_atoms_Å": "Mn 0.000 0.000 0.000; O -0.623 1.294 1.164; P -2.017 1.860 1.554; O -3.141 0.957 1.161; O -2.169 3.274 0.898; O -1.946 2.160 3.097; O 1.730 1.031 -0.194; O -0.730 1.079 -1.786; O -1.728 -0.945 0.003; O 0.963 -1.065 1.736; O 0.736 -1.437 -1.111; H -1.295 3.806 0.872; H -1.630 1.395 3.678; H 2.524 0.477 -0.269; H 1.902 1.702 0.541; H -0.383 0.639 -2.591; H -0.412 2.022 -1.829; H -1.800 -1.862 0.433; H -2.427 -0.359 0.420; H 1.752 -1.551 1.417; H 1.291 -0.398 2.397; H 0.728 -1.227 -2.105; H 1.642 -1.723 -0.846; O -2.059 -3.236 1.175; H -1.514 -3.956 0.823; H -1.679 -3.028 2.063; O 2.017 2.736 1.771; H 1.833 2.138 2.541; H 2.901 3.104 1.921; O 0.082 3.648 -1.889; H 0.975 3.721 -2.257; H 0.153 4.001 -0.969; O -0.976 0.252 4.583; H -1.044 -0.678 4.244; H -1.250 0.231 5.513; O 0.598 -0.609 -3.554; H 1.521 -0.325 -3.806; H 0.277 -1.187 -4.264; O 4.155 -2.027 -2.577; H 5.118 -2.074 -2.480; H 3.806 -2.080 -1.665; O -0.855 -2.226 3.420; H -0.457 -2.867 4.030; H -0.118 -1.923 2.835; O 1.531 0.808 3.617; H 0.677 0.699 4.102; H 2.230 0.629 4.264; O 3.142 0.063 -4.007; H 3.368 0.904 -3.581; H 3.581 -0.635 -3.460; O 0.112 4.450 0.738; H 0.218 5.384 1.048; H 0.794 3.905 1.197; O 0.306 7.050 1.533; H 1.099 7.501 1.202; H 0.347 7.161 2.496; O 3.090 -2.143 0.149; H 3.809 -1.590 0.497; H 3.321 -3.053 0.399"}], "run_times": ["a search by a learned potential (OrbMol-v2, with a cheap continuum), with single points by B3LYP-D4 in C-PCM water in PySCF, 3 runs (3 to 22 atoms): 18 to 271 s each on 8 vCPUs (AMD EPYC).", "relaxation of the likeliest forms by B3LYP-D4 in C-PCM water, in PySCF (22 atoms): 941 s on 8 vCPUs (AMD EPYC).", "a search by a learned potential (OrbMol-v2, with a cheap continuum), with single points and forces by B3LYP-D4 in C-PCM water in PySCF (22 atoms): 179 s on 8 vCPUs (Intel Xeon).", "relaxation of the likeliest forms by B3LYP-D4 in C-PCM water, in PySCF, 2 runs (3 to 7 atoms): 17 to 50 s each on 4 vCPUs (AMD EPYC).", "vibrations by B3LYP-D4 in C-PCM water, in PySCF, 2 runs (3 to 7 atoms): 5 to 67 s each on 4 vCPUs (AMD EPYC).", "def2-TZVPD single points in PySCF, in four functionals in SMD water, and in ωB97M-V also in C-PCM and a vacuum, 10 runs (3 to 23 atoms): 11 to 1,465 s each on 4 vCPUs (AMD EPYC, Intel Xeon).", "vibrations by B3LYP-D4 in C-PCM water, in PySCF, 3 runs (19 to 23 atoms): 348 to 1,133 s each on 16 vCPUs (AMD EPYC).", "a search of outer waters by a learned potential (OrbMol-v2, with a cheap continuum), 8 runs (43 to 59 atoms): 651 to 1,881 s each on 32 vCPUs (AMD EPYC, Intel Xeon).", "relaxation with outer waters by B3LYP-D4 in C-PCM water, in PySCF, 6 runs (43 to 55 atoms): 320 to 1,236 s each on 16 vCPUs (AMD EPYC, Intel Xeon).", "vibrations with outer waters by B3LYP-D4 in C-PCM water, in PySCF, 17 runs (43 to 59 atoms): 1,238 to 2,949 s each on 32 vCPUs (AMD EPYC, Intel Xeon).", "def2-TZVPD single points in PySCF, in three functionals in SMD water, 6 runs (43 to 55 atoms): 411 to 1,653 s each on 16 vCPUs (AMD EPYC).", "a search by a learned potential (OrbMol-v2, with a cheap continuum), with single points and forces by B3LYP-D4 in C-PCM water in PySCF (26 atoms): 462 s on 16 vCPUs (AMD EPYC).", "relaxation of the likeliest forms by B3LYP-D4 in C-PCM water, in PySCF, 2 runs (23 atoms): 1,089 to 1,579 s each on 16 vCPUs (AMD EPYC).", "a search by a learned potential (OrbMol-v2, with a cheap continuum and a closed-shell stand-in for the centre), with single points and forces by B3LYP-D4 in C-PCM water in PySCF (23 atoms): 507 s on 16 vCPUs (Intel Xeon).", "relaxation with outer waters by B3LYP-D4 in C-PCM water, in PySCF, 2 runs (59 atoms): 1,146 to 1,857 s each on 32 vCPUs (AMD EPYC).", "def2-TZVPD single points in PySCF, in three functionals in SMD water, 2 runs (59 atoms): 1,540 to 1,979 s each on 32 vCPUs (AMD EPYC, Intel Xeon)."]}